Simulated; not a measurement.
{"formula": "TiGe2", "space_group": "Cmcm", "property": "orbital make-up of the electronic states", "method": {"name": "r²SCAN, with Löwdin's projections of the states", "program": "our DFT code", "known_error": "In our tests on 61 crystals, our DFT code and VASP agreed within 0.05 eV on a centre and 1 point on a share nine times in ten, but another choice of orbitals often changes a share by 10 to 60% of itself, and typically moves a centre by 0.1 eV, or by 0.3 for an early metal's d and 0.7 for a metal's p."}, "notes": ["Our DFT code projects the states on free atoms' orbitals, made orthogonal by Löwdin's method, and our own script averages over energy, so counts and shares are approximate.", "A shell's centre is the mean energy of the middle 80% of its filled states, over all its element's atoms, and its marks are the means around their 10% and 90% points. Its count includes its share of the bonds, so a formally empty shell has one too.", "Energies are from the Fermi level, and states are counted down to −17 eV. A shell may have gaps between its marks, so its centre is a mean and needn't be a level. Weight in a distant band can pull a mark far out, and the centre too.", "Densities of states are of both spins, and are converged to about 5%, except beside narrow peaks and in dips. Those at the Fermi level are averaged over about 0.1 eV, so beside a steep edge they take in its tail.", "The rest of the states lies in shells that aren't named, such as most elements' outer s, or in no orbital, as between the atoms. Most metals' empty p shells aren't projected on, so their neighbours' counts and shares take in part of that weight."], "structure": {"cell": {"a": 3.657, "b": 14.356, "c": 3.674}, "sites": [["Ti", "4c", 0, 0.1063, 0.25], ["Ge", "4c", 0, 0.4387, 0.25], ["Ge", "4c", 0, 0.7497, 0.25]], "relaxed_in": "r²SCAN", "starting_structure": "a calculated one from the Open Quantum Materials Database"}, "values": {"filled_shells": {"Ti 3d": {"electrons_per_atom": 3.1, "centre_eV": -2.29, "lower_mark_eV": -6.2, "upper_mark_eV": -0.6}, "Ge 4s": {"electrons_per_atom": 1.4, "centre_eV": -9.23, "lower_mark_eV": -12.5, "upper_mark_eV": -4.0}, "Ge 4p": {"electrons_per_atom": 2.8, "centre_eV": -4.25, "lower_mark_eV": -9.7, "upper_mark_eV": -1.6}}, "states_at_the_fermi_level_per_eV_per_atom": 0.26, "mean_states_per_eV_per_atom_in_ranges_from_the_fermi_level": {"−1.5 to 0 eV": 0.32, "−0.3 to 0 eV": 0.18, "0 to 0.3 eV": 0.44, "0 to 1.5 eV": 0.76}, "shares_at_the_fermi_level_percent": {"Ti 3d": 75, "Ge 4p": 19, "Ge 4s": 3, "the rest": 3}, "states_at_the_fermi_level_per_eV_per_atom_of_its_element": {"Ti 3d": 0.59, "Ge 4s": 0.011, "Ge 4p": 0.076}}, "ground_state": {"method": "r²SCAN", "program": "our DFT code", "energy_above_hull_meV_per_atom": 39, "magnetic_order": "none"}, "notes_on_the_results": {"notes": ["Within 1.5 eV of the Fermi level the density of states, per eV and atom and averaged over about 0.1 eV, is highest (1.68) at the upper end of that range. Within 1.5 eV of the Fermi level it is lowest (0.17) at −0.15 eV."]}, "run_times": {"this_property": ["Our DFT code, r²SCAN single point with density of states (6 atoms, 10×10×10 k-mesh, 6,498-point k-mesh for the density of states): 21 s on 16 vCPUs (AMD EPYC)."]}}